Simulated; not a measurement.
{"formula": "Sc2IrPt", "space_group": "P4/mmm", "property": "optical response and colour of a metal", "method": {"name": "r²SCAN", "program": "dft", "known_error": "In our tests on 21 metals, its reflectance near 633 nm missed the measured one by 4 percentage points in the median, but by 19 to 28 in copper, TiN and AuAl₂, and in an earlier test by 38 in VN."}, "notes": ["The spectrum is that of independent particles, without local fields or spin–orbit coupling. The free electrons' damping isn't calculated, but taken as 0.1 eV. The transitions between bands are smeared by 0.1 eV, and their lifetimes, which would smooth peaks and dips, are left out.", "A reflectance is a flat surface's at normal incidence, and the colour is that of its mirror reflection in daylight. They and ε are means over polarisations. The film is free-standing and has that mean ε, and the sunlight is AM1.5G. The sphere is far smaller than the wavelength, and a value for a range is a mean over photon energy. The dip is the lowest clear local minimum from 390 to 750 nm, and its place is only rough.", "The lowest plasmon is taken as the first energy at which ε₁ rises through zero with an ε₂ under 2, or under 5 if that zero is sharp. The strongest peak of energy loss can lie far higher. Over 8 eV ε₁ often grazes zero, so the plasmon can be many eV wide, and another zero could have counted. Its energy hasn't been tested against measurement."], "caution": "The crystal's structure or ground state is in some doubt; see the notes after the results.", "values": {"unscreened_plasma_energy_of_free_electrons_eV": 5.99, "least_unscreened_plasma_energy_over_polarisations_eV": 5.12, "polarisation_of_plasmon_and_onset": "along c", "lowest_plasmon_eV": 12.51, "interband_onset_eV": null, "reflectance_percent": {"450 nm": 28, "550 nm": 50, "633 nm": 62, "650 nm": 64}, "permittivity_at_633_nm": {"ε1": -7.2, "ε2": 10}, "dip_in_reflectance": {"wavelength_nm": 410, "reflectance_percent": 26}, "interband_ε2": {"0.5 eV": 55, "0.75 eV": 42, "1 eV": 24, "1.25 eV": 22, "1.5 eV": 16, "2 eV": 9.2, "3 eV": 5.7, "5 eV": 18}, "plasmonic_quality_−ε1/ε2_at_633_nm": 0.71, "colour_CIELAB": {"L*": 76, "a*": 3, "b*": 25, "C*": 25}, "sunlight_absorbed_by_an_opaque_piece_percent": 38, "daylight_through_a_10_nm_film_percent": 45, "width_of_hyperbolic_range_eV": 0.0, "absorption_of_a_small_sphere_in_water_um2_per_um3": {"400 to 700 nm": 26, "700 to 1350 nm": 4.9}, "mean_interband_ε2_from_800_to_2500_nm": 30}, "structure": {"cell": {"a": 3.189, "c": 6.737}, "sites": [["Sc", "2g", 0, 0, 0.2456], ["Ir", "1c", 0.5, 0.5, 0], ["Pt", "1d", 0.5, 0.5, 0.5]], "relaxed_in": "r²SCAN", "starting_structure": "a calculated one from the Alexandria database"}, "ground_state": {"method": "r²SCAN", "program": "dft", "energy_above_hull_meV_per_atom": 13, "magnetic_order": "none"}, "notes_on_the_results": {"notes": ["The free electrons' plasma energy is 5.99 eV (5.1 across c and 7.4 along c). The plasmon is given for light polarised along c, where the crystal conducts best. That polarisation's ε₁ first rises through zero at 2.60 eV, but with an ε₂ of 3.7 that is too damped to count as a plasmon. With such a loss a zero counts only if its width is under a fifth of its energy, and this one's width is 0.60 eV. The lowest zero that is sharp, or has little loss, is the plasmon at 12.51 eV.", "Up to 8 eV, the mean ε₂ of the transitions between bands has a local peak of 18 at 4.8 eV. For light polarised along c, the ε₂ of the transitions between bands is already over 1 at 0.3 eV, the lowest energy that is looked at, so no onset is given. A clear window, in which it stays under 1 just above the plasmon, is looked for only where the plasmon lies under 5 eV.", "At 633 nm, depending on the polarisation, it reflects 59% across c and 69% along c, a contrast of 10 points.", "Between 0.5 and 5 eV, a small sphere of it in water absorbs with its most prominent peak at 2.40 eV, where its cross-section for each volume is 36 μm² per μm³ and ε is −2.3 + 4.4i for the polarisation that absorbs most. The sphere's plasmon needs ε₁ near −3.5 and a small ε₂.", "From 4.90 eV to 4.96 eV, ε₁ is negative for one polarisation and positive for another. But to count as hyperbolic it has to be larger in size than ε₂ in both, and no such range is 0.05 eV wide. Within that stretch it comes nearest at 4.92 eV, where ε is 0.57 + 16i across c and −0.66 + 20i along c.", "The remaining notes are on the crystal's structure and ground state.", "Learned potentials relaxed some other structures of this formula and put them higher, and DFT didn't calculate them, so one may still be lower."]}, "run_times": {"this_property": ["r²SCAN single point with independent-particle optics (4 atoms, 968 k-points, 41 empty bands, k·p interpolation between the k-points): 15 min on 4 vCPUs (AMD EPYC)."]}}